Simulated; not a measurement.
{"formula": "K2MgSnCl6", "space_group": "P2_1/c", "property": "electric field gradients and quadrupole couplings", "method": {"name": "r²SCAN+rVV10", "program": "dft", "known_error": "In our tests on 74 crystals, 83 quadrupole couplings of various elements lay typically 10% from the measured ones, and within 25% four times in five, though small ones can be far off."}, "notes": ["The gradients are for atoms at rest. Vzz is the tensor's principal value of largest size. A coupling is the size of eQVzz/h, for the isotope's tabulated quadrupole moment Q (Stone, IAEA, INDC(NDS)-0833, 2021). A site's number counts its element's sites in the structure's order.", "Spin–orbit coupling is left out, which can move the gradients at and beside Sn. In our tests it moved some heavy elements' by next to nothing, and Bi's in Bi₂Se₃ by over half.", "The remaining notes are on the crystal's structure and ground state.", "The gap of a halide in r²SCAN+rVV10 is typically 25 to 35% too narrow, by our tests."], "caution": "Some of these results are doubtful; see the notes after them.", "values": {"sites": {"K": {"Vzz_1e21_V_per_m2": -0.83, "asymmetry": 0.21, "isotope": "39K", "quadrupole_coupling_size_MHz": 1.21, "highest_NQR_line_MHz": 0.612}, "Mg": {"Vzz_1e21_V_per_m2": 0.178, "asymmetry": 0.9, "isotope": "25Mg", "quadrupole_coupling_size_MHz": 0.856, "highest_NQR_line_MHz": 0.23}, "Sn": {"Vzz_1e21_V_per_m2": -0.92, "asymmetry": 0.83}, "Cl1": {"Vzz_1e21_V_per_m2": 7.69, "asymmetry": 0.03, "Vzz_axis": "at 17° to its shortest bond (to Mg)", "isotope": "35Cl", "quadrupole_coupling_size_MHz": 15.2, "highest_NQR_line_MHz": 7.59}, "Cl2": {"Vzz_1e21_V_per_m2": 7.89, "asymmetry": 0.03, "Vzz_axis": "at 20° to its shortest bond (to Mg)", "isotope": "35Cl", "quadrupole_coupling_size_MHz": 15.6, "highest_NQR_line_MHz": 7.8}, "Cl3": {"Vzz_1e21_V_per_m2": 7.98, "asymmetry": 0.26, "Vzz_axis": "at 17° to its shortest bond (to Mg)", "isotope": "35Cl", "quadrupole_coupling_size_MHz": 15.8, "highest_NQR_line_MHz": 7.97}}}, "structure": {"cell": {"a": 7.031, "b": 7.443, "c": 12.375, "beta": 124.49}, "sites": [["K", "4e", 0.2216, 0.0776, 0.7479], ["Mg", "2a", 0, 0, 0], ["Sn", "2d", 0.5, 0, 0.5], ["Cl", "4e", 0.1241, 0.2116, 0.4491], ["Cl", "4e", 0.2448, 0.6812, 0.451], ["Cl", "4e", 0.3341, 0.0225, 0.2341]], "relaxed_in": "r²SCAN+rVV10", "starting_structure": "a calculated one from the Alexandria database"}, "ground_state": {"method": "r²SCAN+rVV10", "program": "dft", "energy_above_hull_meV_per_atom": 28, "magnetic_order": "none"}, "notes_on_the_results": {"notes": ["By Löwdin's projections, Cl1's p orbital along the axis of Vzz holds 1.80 electrons, and the two across it 1.94 each on average; Cl2's p orbital along the axis of Vzz holds 1.79 electrons, and the two across it 1.94 each on average; Cl3's p orbital along the axis of Vzz holds 1.79 electrons, and the two across it 1.94 each on average. These counts move charge from anions to cations, so they compare only between sites with like neighbours, and to about 0.03 electron. In our tests an imbalance of under 0.2 electron followed the gradient poorly.", "Where the asymmetry is near 1, Vzz's sign and axis say little."]}, "run_times": {"this_property": ["r²SCAN+rVV10 single point with electric field gradients (20 atoms, 72 k-points): 7 s on 16 vCPUs (AMD EPYC).", "r²SCAN+rVV10 single point (20 atoms, 72 k-points): 13 s on 16 vCPUs (Intel Xeon).", "Together these used 5.3 vCPU-minutes."]}}